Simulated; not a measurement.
{"formula": "PbCrO(BO3)", "space_group": "Pnma", "property": "dielectric response", "method": {"name": "r²SCAN+U (U = 1 eV on Cr) finite displacements for the vibrations and the Born charges, by forces and Berry phases, and HSE06 perturbation theory for the electronic permittivity, at 0 K, in its magnetic order", "program": "dft", "known_error": "In our tests of this method on magnetic insulators in which HSE06 gave a value, most of them with a U, the electronic permittivity was typically 5% from the measured one (12 crystals, whose mean errors reached 10%), and the static one typically 7% (15, many measured at room temperature, whose mean errors reached 21%)."}, "notes": ["Perturbation theory here doesn't take r²SCAN with spin, so the electronic permittivity is HSE06's, on the same structure.", "The indices and the reflectance, at normal incidence, hold well below the gap and above the vibrations, and the polarisability is by Clausius and Mossotti's relation. A single permittivity is a mean over directions, and the single index and the reflectance follow from the mean electronic permittivity. The principal indices are listed lowest first, and the birefringence is their spread.", "Tensors have x along a and y in the plane of a and b, and a Born tensor is that of the atom at its site's listed position, with a row for each direction of the field. An element's sites are numbered in the structure's order.", "The listed frequencies are harmonic, at Γ and transverse, with each degenerate set given once. Stability away from Γ wasn't calculated.", "The values leave out spin–orbit coupling.", "The remaining notes are on the crystal's structure and ground state.", "In our tests on oxides, the gap in r²SCAN with a U missed measured ones by 0.5 eV on average, and was about as often too wide as too narrow.", "With spin–orbit coupling a gap in r²SCAN+U is usually too narrow, so it needn't be nearer the real one than the gap without.", "r²SCAN+U can choose the wrong magnetic order, or give one to a crystal that really has none."], "structure": {"cell": {"a": 7.079, "b": 5.974, "c": 8.087}, "sites": [["Pb", "4c", 0.0698, 0.25, 0.3654], ["Cr", "4a", 0, 0, 0], ["B", "4c", 0.276, 0.25, 0.7652], ["O", "4c", 0.1688, 0.25, 0.9084], ["O", "4c", 0.3973, 0.25, 0.3772], ["O", "8d", 0.1695, 0.5501, 0.195]], "relaxed_in": "r²SCAN+U (U = 1 eV on Cr)", "starting_structure": "a measured one from the Crystallography Open Database"}, "values": {"static_permittivity": 10.8, "electronic_permittivity": 4.37, "ionic_permittivity": 6.38, "refractive_index": 2.09, "principal_refractive_indices": [2.003, 2.111, 2.155], "birefringence": 0.152, "reflectance_below_the_gap": 0.124, "electronic_polarisability_Å3_per_formula_unit": 10.8, "static_permittivity_tensor": [[12.4, 0, 0], [0, 10.9, 0], [0, 0, 8.96]], "electronic_permittivity_tensor": [[4.01, 0, 0], [0, 4.64, 0], [0, 0, 4.46]], "born_charges_e": [{"site": "Pb", "mean": 3.02, "tensor": [[3.58, 0, 0.5], [0, 2.58, 0], [0.44, 0, 2.91]]}, {"site": "Cr", "mean": 3.2, "tensor": [[2.47, -0.06, -0.02], [-0.04, 3.75, 0.25], [0.04, 0.13, 3.39]]}, {"site": "B", "mean": 2.42, "tensor": [[1.59, 0, -1.47], [0, 3.4, 0], [-0.99, 0, 2.27]]}, {"site": "O1", "mean": -1.98, "tensor": [[-2.02, 0, 1.12], [0, -1.82, 0], [0.93, 0, -2.1]]}, {"site": "O2", "mean": -2.37, "tensor": [[-2.55, 0, 0.24], [0, -2.29, 0], [-0.07, 0, -2.27]]}, {"site": "O3", "mean": -2.15, "tensor": [[-1.54, -0.57, -0.6], [-0.72, -2.81, -0.01], [-0.41, -0.18, -2.1]]}], "infrared_active_frequencies_cm-1": [84, 94, 95, 113, 164, 176, 188, 251, 268, 274, 275, 283, 335, 345, 366, 392, 400, 412, 425, 429, 443, 495, 541, 569, 585, 647, 657, 674, 698, 712, 954, 954, 1218, 1219, 1233], "permittivity_that_each_adds": [0.3, 0.5, 0.06, 1.59, 0.2, 0.26, 0.25, 0.0, 0.02, 0.03, 0.03, 0.14, 0.07, 0.56, 0.0, 0.11, 0.07, 0.01, 0.3, 0.01, 0.5, 0.23, 0.35, 0.14, 0.07, 0.01, 0.0, 0.02, 0.04, 0.03, 0.0, 0.0, 0.1, 0.13, 0.24], "other_optical_frequencies_cm-1": [58, 59, 71, 72, 99, 106, 118, 169, 170, 185, 204, 205, 207, 251, 281, 291, 298, 298, 314, 327, 376, 382, 393, 402, 415, 434, 459, 536, 546, 551, 553, 573, 644, 644, 658, 671, 684, 697, 721, 947, 955, 1220, 1225, 1255, 1255, 1303], "highest_polar_longitudinal_frequency_cm-1": 1332}, "ground_state": {"method": "r²SCAN+U", "program": "dft", "energy_above_hull_meV_per_atom": 0, "magnetic_order": "antiferromagnetic"}, "notes_on_the_results": {"notes": ["Of the 6.38 that the ions add to the mean permittivity, 1.59 comes from the vibration at 113 cm⁻¹ (kinetic energy 39% Pb, 29% O and 26% Cr) and 0.56 from that at 345 cm⁻¹ (67% O and 23% Cr). The lowest vibration that adds 0.1 or more is at 84 cm⁻¹ (87% Pb), and adds 0.30. The polar vibrations' mean frequency, weighted by what each adds and taken over inverse squares, is 154 cm⁻¹.", "The lowest optical vibration's kinetic energy is 97% Pb, and the highest one's 70% B and 30% O.", "The structure's symmetry forbids piezoelectricity.", "For comparison, the crystal was relaxed again and calculated wholly in PBEsol, with a U of 2.8 eV on Cr. Its volume there is 1.1% smaller. Its gap on the k-mesh is then 2.13 eV. That gives a mean electronic permittivity of 5.16 and a static one of 11.6, with the lowest vibration at 55 cm⁻¹. That relaxation, and any run in PBEsol with phonons or Berry phases, count in this record's times, but not in its values."]}, "run_times": {"this_property": ["r²SCAN+U finite-difference Γ-point phonons with their ground state (28 atoms, 48 k-points, spin-polarised): 12 min on 16 vCPUs (AMD EPYC).", "r²SCAN+U single point with Berry-phase polarisation, 26 runs (28 atoms, 80 k-points, spin-polarised): 15 to 64 s each on 16 vCPUs (AMD EPYC), summing to 18 min.", "HSE06 single point (28 atoms, 3×3×3 k-mesh, spin-polarised): 51 s on 16 vCPUs (AMD EPYC).", "HSE06 DFPT permittivity and Born charges with their ground state (28 atoms, 3×3×3 k-mesh, further k-points of its own for the field's response, spin-polarised): 8.9 min on 32 vCPUs (AMD EPYC).", "PBEsol+U single point (28 atoms, 36 k-points, spin-polarised): 23 s on 4 vCPUs (AMD EPYC).", "PBEsol+U single point (28 atoms, 120 k-points, spin-polarised): 18 s on 16 vCPUs (AMD EPYC).", "PBEsol+U relaxation (28 atoms, 36 k-points, spin-polarised, 7 steps): 17 s on 16 vCPUs (AMD EPYC).", "PBEsol+U single point with band energies, 3 runs (28 atoms, 120 k-points, spin-polarised): from 18 s (bands at 9 k-points) to 28 s (bands at 75 k-points) on 16 vCPUs (AMD EPYC), summing to 71 s.", "PBEsol+U DFPT Γ-point phonons, permittivity and Born charges with their ground state (28 atoms, 48 k-points, further k-points of its own for the field's response, spin-polarised): 3.2 min on 16 vCPUs (AMD EPYC).", "Together these used 14 vCPU-hours."]}}